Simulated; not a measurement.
{"formula": "Sc2TiNi4Si4", "space_group": "Immm", "property": "magnetic ground state among collinear orders", "method": {"name": "r²SCAN", "program": "dft", "known_error": "On metals with no moment on V to Ni or in an f shell in our tests, it told rightly whether a magnet has a net moment or is an antiferromagnet in 4 of 7, gave moments to 7 of 18 that have no magnetic order, and made weak magnets' moments several times too large. Its competing phases and elements may have used any of our builds. Put on one zero, their energies agreed within 0.13 meV per atom in nine of ten, but about one magnetic run in fifty ended in another state."}, "notes": ["The moments are spins alone, and a site's is that within a sphere whose radius is about 0.4 of its atom's shortest bond."], "caution": "Some of these results are doubtful; see the notes after them.", "values": {"magnetic_order": "antiferromagnetic", "kind_of_order_is_decided_in_this_method": false, "net_moment_μB_per_formula_unit": 0.0, "site_moments_μB": {"Ti": [0.27, -0.27]}, "list_of_orders": [{"order": "the ground state's order (spins opposed in all of the Ti–Ti pairs at 3.80 Å and all at 6.32 Å)", "energy_meV_per_magnetic_atom": -4.7}, {"order": "spins opposed in all of the Ti–Ti pairs at 3.80 Å and none at 6.32 Å", "energy_meV_per_magnetic_atom": -1.6}, {"order": "parallel spins (0.1 μB on Ti)", "energy_meV_per_magnetic_atom": 0}]}, "structure": {"cell": {"a": 3.8, "b": 6.323, "c": 12.496}, "sites": [["Sc", "4i", 0, 0, 0.374], ["Ti", "2b", 0, 0.5, 0.5], ["Ni", "8l", 0, 0.1972, 0.1773], ["Si", "4g", 0, 0.2975, 0], ["Si", "4j", 0.5, 0, 0.2141]], "relaxed_in": "r²SCAN", "starting_structure": "a calculated one from the Open Quantum Materials Database"}, "ground_state": {"method": "r²SCAN", "program": "dft", "energy_above_hull_meV_per_atom": 45}, "notes_on_the_results": {"notes": ["By their coarse meshes of k-points, the list's energies can be several meV off.", "The magnetic order is undecided, since the lowest states are too close to rank with confidence. One of them has a net moment of 0.4 μB per formula unit, and the values are for another. Spins are opposed in all of the Ti–Ti pairs at 3.80 Å. The spins form alternating (110) layers, 3.3 Å apart. Only some starts reach its moments, and DFT often gives such a metal moments that the real one lacks, so this one's may not be real.", "This is the lowest state found from six collinear starts. The list's distances and energies, per Ti, are from rougher runs with fewer k-points, on the structure relaxed from parallel spins. With the full k-points, and relaxed only where that promised a gain, this state lies 3.6 meV per Ti below parallel spins. Relaxing this order promised next to no gain, so its structure is the one to which the parallel start relaxed."]}}